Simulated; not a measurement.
{"title": "Electromigration: the electrons' wind on Si as it jumps into a vacancy of LaSi2", "method": "Plane-wave PAW DFT, at 570 eV with a Fermi–Dirac smearing of 0.1 eV and no spin–orbit coupling, in a cell of 108 sites at the cold lattice. r²SCAN relaxed this named jump's ends, from shaken starts, and its path, by a nudged elastic band of five images that also tried three routes to the side, and searched its start and top for lower electronic states. Other routes through the crystal weren't searched here. On a spline through that band, and with no further relaxation, 9 images (half of them by symmetry) gave self-consistent Hamiltonians on 4×4×4 k-points, which the program projected on s, p and d orbitals on 2×2×2. The highest energy is that of a parabola through the top three. The wind is from our own script, and not from that program. It sets each Hamiltonian into the infinite crystal, solves for the scattered waves at the Fermi level (broadened by 0.06 eV) to all orders, fills them as a current would with one relaxation time for all, and sums their work on the atom and its yielding neighbours. Between images it interpolates the Hamiltonians by a cubic, and takes more points of that wherever the force peaks. PBEsol, RPBE and LAK take the same path, scaled to each one's own volume of the crystal, and start from the same spin state. This is a jump in the bulk, whereas atoms in a thin line mostly move along its boundaries and faces. LAK's energies aren't given.", "our tests": "From cells of 64 sites to ones of 108 or 125, r²SCAN's K changed by 1 to 11% for the own atoms of Al, Cu and Mo, by 9 µΩ·cm (over half of a value near zero) for Rh's, and by 40% for Ni in NiAl. From about 100 sites to twice as many, it changed by 7% for that jump and by 4% for one of Al in CuAl2. Twice as many images changed it by 2% or less for Mn in Cu and Nb in Al3Nb, by 3 and 12 µΩ·cm (17% and nearly all, of values near zero) for Ir in IrAl and Rh in RhSi, and by 6 to 48% for Co in Cu, Rh, Ir, W and Co2Si, whose electronic state seems to switch on the way. A band of 11 images changed it by at most 5% in five crooked jumps, and twice the broadening raised Mo's by 11%. On unrelaxed jumps in PBEsol, a rough second route through the program's own linear response gave the force at the top within about 15% in Cu and Al and 35% in Mo. The single relaxation time is untested, and matters most where electrons and holes nearly cancel.", "lab check": "This method missed its lab check. Against 14 firmly measured effective charges times resistivities, nearly all in noble or simple metals, the main method had the wrong sign in 1 (sodium, whose cold cell distorted), and erred by a factor of 1.7 on average, with a wrong sign counted as tenfold. Against 14 less certain ones it had the wrong sign in 4, and the factor was 3.3. In transition metals its sign was wrong in 3 of 4. Most measurements include the direct force, and laboratories differ severalfold. We found none for Ru, Mo, Rh, Ir, W or a compound.", "host": {"formula": "LaSi2", "structure": "ThSi2 type", "space group": "I4_1/amd (141)", "a, b and c in r²SCAN, Å": [4.372, 4.372, 13.724]}, "jump": {"sites": "from the Si site to another", "length, Å": 2.34, "in units of a, b and c": [0.0, 0.0, -0.17], "its path, in r²SCAN": "With its copies this jump leads only among a few sites, so it carries no matter by itself."}, "result": {"about": "K is the current's work over the whole jump, divided by the jump's length, the charge e and the current density. It's negative where the atom is pushed along the electrons' flow, towards the anode, and K over the metal's resistivity is the wind's part of this jump's effective charge Z*. The field's direct force isn't in it. An element's measured Z* combines all the jumps that carry it through the crystal, and a solute's also has the flow of vacancies around it.", "the wind's coefficient K, in µΩ·cm, for a current along the jump": {"r²SCAN": -292, "PBEsol": -255, "RPBE": -305, "LAK": -299}, "K with the Fermi level 0.05 eV lower and higher, in r²SCAN": [-277, -307], "direction": "As calculated, with the current along the jump, the wind pushes it along the electrons' flow in each method, and their range is 17% of their mean. K's real sign may be the opposite, since this method often had the wrong sign against the few, uncertain measurements in transition metals. This record's doubts may reach the sign too.", "the size of its mean force at 10 MA/cm², in r²SCAN, eV/µm": 0.29, "the highest energy over the start, with no current, eV": {"r²SCAN": 0.64, "PBEsol": 0.32, "RPBE": 0.45}, "rates": {"about": "The common logarithm of (kT/h) exp(−E/kT), per second, for this jump once the vacancy is there, with the highest energy as E. The prefactor is assumed, so it may be a power of ten or two off. In our tests, larger cells changed such barriers by up to 7%, or by up to about 2.5 powers of ten at 105 °C.", "105 °C": {"r²SCAN": 4.4, "PBEsol": 8.6, "RPBE": 6.9}, "400 °C": {"r²SCAN": 8.4, "PBEsol": 10.8, "RPBE": 9.8}}}, "along the path, in r²SCAN": {"the atom's progress along the jump at each image, Å": [0.08, 0.3, 0.57, 0.88, 1.17, 1.47, 1.77, 2.04, 2.26], "energy at each image, eV": [0.0, 0.08, 0.29, 0.54, 0.64, 0.54, 0.29, 0.08, 0.0], "K in each stretch between images, µΩ·cm": [-359, -400, -307, -203, -204, -307, -400, -361], "its nearest atoms in r²SCAN, Å": {"at the start": ["2 Si at 2.41"], "at the top": ["2 Si at 2.94", "1 Si at 2.95", "1 Si at 2.97", "3 La at 3.13", "1 La at 3.14"]}, "the whole defect's resistivity, µΩ·cm per at.%": {"by our script, with Ziman's formula, along the jump": {"at the start": 23.2, "at the middle image": 19.9}, "at the start, as a mean over directions": {"by that formula": 22.8, "by the program's own solver, in r²SCAN": 20.3}}}, "doubts": ["Some of these results are doubtful; see the notes after them."], "series": ["The electrons' wind on the host atoms in conductors for wiring"], "structures, in r²SCAN": {"crystal": {"primitive vectors, Å": [[0.0, -4.3717, 0.0], [-4.3717, 0.0, 0.0], [2.1859, -2.1859, -6.8622]], "atoms, Å": ["La -2.1859 -2.1859 0", "La 0 -2.1859 -3.4311", "Si -2.1859 -4.3717 -2.2624", "Si -2.1859 -2.1859 -5.6935", "Si -2.1859 -4.3717 -4.5998", "Si 0 -4.3717 -1.1687"], "supercell, in primitive vectors": [[0, -3, 0], [-3, 0, 0], [1, -1, -2]]}, "the jump's two sites, Å": [[-2.1859, -4.3717, -2.2624], [-2.1859, -4.3717, -4.5998]], "the atom and its nearest at the start, from its first site": ["Si 0.001 0 -0.082", "Si 2.093 0.001 1.114", "Si -2.095 0 1.114", "La -0.003 2.183 2.273", "La -0.003 -2.185 2.272", "La -2.173 2.206 -1.155", "La -2.172 -2.207 -1.156", "La 2.176 2.206 -1.155", "La 2.177 -2.205 -1.155", "Si 0 2.095 -3.434", "Si 0.001 -2.097 -3.435", "Si 2.197 -0.002 3.453", "Si -2.2 -0.001 3.453", "Si -4.32 0 0.039", "Si 4.321 -0.001 0.038", "Si 0.001 4.372 -0.014", "Si 0.001 -4.377 -0.015", "Si 4.305 0 -2.311", "Si -4.307 0.002 -2.31", "Si -0.001 4.328 -2.353", "Si -0.001 -4.328 -2.355"], "the atom and its nearest at the top, from its first site": ["Si 0.009 -0.004 -1.174", "Si 0 -1.987 -3.348", "Si 1.983 0.001 1.008", "Si 0.001 1.985 -3.35", "Si -1.991 -0.001 1.016", "La 2.216 -2.217 -1.169", "La 2.216 2.215 -1.17", "La -2.21 -2.215 -1.167", "La -2.208 2.213 -1.169", "La 2.173 0.001 -4.576", "La -2.174 -0.001 -4.576", "La -0.003 -2.177 2.239", "La -0.002 2.175 2.239", "Si 4.277 -0.001 0.028", "Si -0.001 -4.278 -2.367", "Si 0.001 4.278 -2.368", "Si -4.276 -0.001 0.03", "Si 4.368 0 -2.316", "Si 0.001 -4.368 -0.023", "Si 0 4.363 -0.024", "Si -4.363 0.001 -2.315"]}, "notes_on_the_results": {"doubts": ["In RPBE an image's Hamiltonian is unconverged, weakly projected, or over 0.04 eV from its run's levels."]}, "run_times": ["r²SCAN relaxation of the perfect crystal (6 atoms): 27 s on 8 vCPUs (Intel Xeon).", "r²SCAN relaxations and nudged elastic band in the DFT code (107 atoms): 2,020 s on 16 vCPUs (AMD EPYC).", "r²SCAN single points along a jump, with their models in local orbitals, in the DFT code (107 atoms): 1,450 s on 32 vCPUs (AMD EPYC).", "PBEsol stresses of the perfect crystal, for its volume, in the DFT code (6 atoms): 59 s on 8 vCPUs (AMD EPYC).", "PBEsol single points along a jump, with their models in local orbitals, in the DFT code (107 atoms): 2,824 s on 32 vCPUs (AMD EPYC 9755).", "RPBE stresses of the perfect crystal, for its volume, in the DFT code (6 atoms): 58 s on 8 vCPUs (AMD EPYC).", "RPBE single points along a jump, with their models in local orbitals, in the DFT code (107 atoms): 2,364 s on 32 vCPUs (AMD EPYC 9755).", "LAK stresses of the perfect crystal, for its volume, in the DFT code (6 atoms): 75 s on 8 vCPUs (AMD EPYC).", "LAK single points along a jump, with their models in local orbitals, in the DFT code (107 atoms): 2,289 s on 32 vCPUs (Intel Xeon).", "r²SCAN residual resistivity in the DFT code (107 atoms): 643 s on 16 vCPUs (AMD EPYC 9755)."]}